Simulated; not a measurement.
{"formula": "SrRuO3", "space_group": "P2_1/m", "property": "orbital make-up of the electronic states", "method": {"name": "r²SCAN, with Löwdin's projections of the states", "program": "our DFT code", "known_error": "In our tests on 61 crystals, our DFT code and VASP agreed within 0.05 eV on a centre and 1 point on a share nine times in ten, but another choice of orbitals often changes a share by 10 to 60% of itself, and typically moves a centre by 0.1 eV, or by 0.3 for an early metal's d and 0.7 for a metal's p."}, "notes": ["Our DFT code projects the states on free atoms' orbitals, made orthogonal by Löwdin's method, and our own script averages over energy, so counts and shares are approximate.", "A shell's centre is the mean energy of the middle 80% of its filled states, over all its element's atoms, and its marks are the means around their 10% and 90% points. Its count includes its share of the bonds, so a formally empty shell has one too.", "What a shell has below the lowest energy that is counted, as in the 2s bands of N, O and F, is left out, so its count can be short.", "Energies are from the valence-band top, and states are counted down to −12 eV. A shell may have gaps between its marks, so its centre is a mean and needn't be a level. Weight in a distant band can pull a mark far out, and the centre too.", "The shares of the highest filled and the lowest empty state are means over any states that are degenerate with them. Those within 0.3 eV can differ, since a flatter band nearby can outweigh that state.", "The rest of the states lies in shells that aren't named, such as most elements' outer s, or in no orbital, as between the atoms. Most metals' empty p shells aren't projected on, so their neighbours' counts and shares take in part of that weight.", "The empty d shell of Sr is projected on for the shares, and not for the counts.", "The d shell of Sr is wide enough to take in part of the neighbours' states, so its weight in the filled states can be too high.", "The remaining notes are on the crystal's structure and ground state.", "r²SCAN can choose the wrong magnetic order, or give one to a crystal that really has none."], "caution": "The crystal's structure or ground state is in some doubt; see the notes after the results.", "structure": {"cell": {"a": 6.19, "b": 3.241, "c": 6.656, "beta": 101.65}, "sites": [["Sr", "2e", 0.1771, 0.25, 0.2772], ["Ru", "2e", 0.6689, 0.25, 0.1635], ["O", "2e", 0.1388, 0.25, 0.8735], ["O", "2e", 0.5487, 0.25, 0.8483], ["O", "2e", 0.7573, 0.25, 0.4417]], "relaxed_in": "r²SCAN", "starting_structure": "a calculated one from the Alexandria database"}, "values": {"filled_shells": {"Ru 4d": {"electrons_per_atom": 6.0, "centre_eV": -3.29, "lower_mark_eV": -6.3, "upper_mark_eV": -0.4}, "O 2p": {"electrons_per_atom": 5.0, "centre_eV": -3.82, "lower_mark_eV": -6.1, "upper_mark_eV": -1.5}}, "shares_within_0.3_eV_of_the_valence_band_top_percent": {"Ru 4d": 62, "O 2p": 34, "Sr 4d": 2, "the rest": 3}, "shares_within_0.3_eV_of_the_conduction_band_bottom_percent": {"Ru 4d": 65, "O 2p": 31, "Sr 4d": 3, "the rest": 2}, "shares_of_the_highest_filled_state_percent": {"Ru 4d": 67, "O 2p": 30, "the rest": 2}, "shares_of_the_lowest_empty_state_percent": {"Ru 4d": 62, "O 2p": 33, "Sr 4d": 2, "the rest": 2}}, "ground_state": {"method": "r²SCAN", "program": "our DFT code", "energy_above_hull_meV_per_atom": 67, "magnetic_order": "antiferromagnetic"}, "notes_on_the_results": {"notes": ["The remaining notes are on the crystal's structure and ground state.", "The crystal lies 67 meV per atom above another structure of this formula, one from the Materials Project in space group Pnma.", "Without a U, the gap in r²SCAN of a compound with moments on an open d shell can be several times too narrow.", "The ground state leaves out spin–orbit coupling, which is strong on Ru, and can change or remove the moments, and with them the order and any gap."]}, "run_times": {"this_property": ["Our DFT code, r²SCAN single point with density of states, 2 runs (20 atoms, 96 k-points, 765-point k-mesh for the density of states, spin-polarised): 69 to 72 s each on 16 vCPUs (AMD EPYC).", "Of these, the runs added for the analysis of the shells (methods run: r²SCAN) used 18 vCPU-minutes.", "Of these, the runs added for the analysis of the band edges (methods run: r²SCAN) used 19 vCPU-minutes.", "A calculation may also rest on runs that weren't added for it."]}}